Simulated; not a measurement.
{"formula": "CsMnPO3F3", "space_group": "C222_1", "property": "band gap", "method": {"name": "HSE06, without phonons or spin–orbit coupling", "program": "dft", "known_error": "In our tests on 44 magnetic insulators of 3d metals, HSE06 missed the measured gap, mostly an edge of absorption, by 0.7 eV on average, and was usually too wide."}, "notes": ["Excitations within a partly filled d shell can absorb light far below this gap.", "Coordinates of k are in the reciprocal axes of the conventional cell.", "The remaining notes are on the crystal's structure and ground state.", "A real form can lie above another if it is made at high pressure or temperature. DFT can also misrank two forms, as r²SCAN puts rutile above anatase, and hcp Co above bcc.", "r²SCAN+U can choose the wrong magnetic order, or give one to a crystal that really has none."], "caution": "The crystal's structure or ground state is in some doubt; see the notes after the results.", "structure": {"cell": {"a": 9.795, "b": 11.626, "c": 10.031}, "sites": [["Cs", "4a", 0.2324, 0, 0], ["Cs", "4b", 0, 0.7227, 0.25], ["Mn", "8c", 0.1284, 0.3667, 0.1225], ["P", "8c", 0.1333, 0.2142, 0.3905], ["O", "8c", 0.0348, 0.3027, 0.4508], ["O", "8c", 0.1525, 0.2254, 0.2415], ["O", "8c", 0.2362, 0.2853, 0.9691], ["F", "4a", 0.6016, 0, 0], ["F", "4b", 0, 0.452, 0.25], ["F", "8c", 0.0618, 0.096, 0.4142], ["F", "8c", 0.2238, 0.0713, 0.7009]], "relaxed_in": "r²SCAN+U (U = 1.7 eV on Mn)", "starting_structure": "a measured one from the Crystallography Open Database"}, "values": {"band_gap_eV": 3.17, "gap_type": "direct", "valence_top_at": "zone-boundary point k = (0, 1, 0)", "conduction_bottom_at": "zone-boundary point k = (0, 1, 0)", "least_direct_gap_eV": 3.17, "sizes_of_the_largest_moments_within_atomic_spheres_μB": {"Mn": 3.24}}, "ground_state": {"method": "r²SCAN+U", "program": "dft", "energy_above_hull_meV_per_atom": 7, "band_gap_eV": 1.55, "magnetic_order": "antiferromagnetic"}, "notes_on_the_results": {"notes": ["The conduction bands are as low at the zone-boundary point k = (0, 1, 0.5), to within 0.01 eV.", "The remaining notes are on the crystal's structure and ground state.", "The crystal lies 7 meV per atom above another structure of this formula, a measured one (COD 7022086) in space group P2_1."]}, "run_times": {"this_property": ["HSE06 single point with band energies (36 atoms, 16 k-points, bands at 3 k-points, spin-polarised): 2.0 min on 16 vCPUs (AMD EPYC)."]}}